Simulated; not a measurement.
{"subject": "A step of wet etching: the Mo–O bond of MoO₂(OH)–OMoO₂OH, attacked in water by HF₂⁻, with 2 further water molecules", "context": "The cluster is a free molecule that stands for one site of MoO₃, as on the metal in an oxidising bath, with no lattice to hold it. A metal starts with at most four neighbours here, fewer than it has in many solids, and so may react far more easily than its film. Its levels include its uptake of water, which is taken to be fast, so they aren't like for like with a nonmetal's. It can take up only the case's own few waters, which it shares with any second metal, so it may still have too few. The etchant is met in buffered and dilute HF. Clusters and etchants are crossed systematically, so this needn't be a workable etch, and one step's rate isn't a film's etch rate.", "cluster_smiles": "[O]=[Mo](=[O])([OH])[O:2][Mo:1](=[O])(=[O])[OH]", "etchant_smiles": "[F-:3].F", "numbered_atoms": "1 is the centre, 2 leaves it, and 3 or an atom like it attacks. Protons on N, O, S and halogens are free to move, so the names are of the starting forms.", "total_charge": -1, "method": {"search": "A learned potential (OrbMol-v2), with a correction for the solvent that we fitted to DFT, searched at random for the complexes, intermediates and saddles, with protons passing directly or by way of the other molecules. It kept only paths on which the named etchant breaks the named bond, though a water may bind the centre too, and which leave the cluster's other bonds whole. So an attack by another of the molecules, on another bond or on a capping group may be faster. It also left out structures with a further bridge to a metal, which can be much lower. Most of that search ran on a quicker network that we taught to copy the potential, which then refined the lowest. A second search tried more of the waters on each metal, and other ways of sharing them and their protons, at the minima and saddles of the likelier paths, and a third did so again at those that then seemed to decide the barrier. DFT converged those that seemed clearly lower, and ωB97M-V chose among them. B3LYP-D4 binds each of a metal's ligands about 10 kJ/mol more weakly than ωB97M-V. That, and its liking for H₃O⁺, were then allowed for in choosing those forms, the paths and the side wells. All structures are closed shells, so no path by way of radicals, or of the solid's own electrons and holes, was searched.", "structures_and_vibrations": "B3LYP-D4 in PySCF, in a C-PCM continuum of water with SMD's radii (but at least 2 Å for metals), then converged the lowest candidates, followed each saddle downhill to both its ends by relaxations in short steps, and gave the vibrations, by differences of its forces. Its basis is def2-SVP on H to F, and def2-TZVP on heavier atoms without the main groups' f functions, with diffuse functions on N, chalcogens and halogens. Every structure, vibration and energy here is from DFT or beyond. ", "energies": "Final energies are single points by PySCF, in the def2-TZVPD basis with density fitting, in SMD's continuum of water at 25 °C, with SMD18's radii for Br and I and at least 2 Å for each metal. Elements past Kr have def2's scalar-relativistic core potentials, and there is no other relativity, no spin–orbit coupling and no counterpoise correction. The second continuum is C-PCM, with 1.2 times the van der Waals radii (1.32 Å for H, and at least 2.4 Å for metals) and no surface tensions. The values in a vacuum are on the same structures. There most ions with two or more negative charges don't bind their last electrons, which only the basis holds in. CCSD(T) is a composite estimate of its basis limit in a vacuum, with ωB97M-V's solvation energy added: Hartree–Fock in quadruple zeta, MP2's correlation extrapolated from triple and quadruple zeta (both by PySCF), and Psi4's DLPNO-CCSD(T) less its local MP2 in triple zeta, with its normal cut-offs, but for a tight one on pairs and looser ones on triples. The bases are jun-cc-pV(n+d)Z for H, B to F and Al to Cl, cc-pwCVnZ for the d block, and aug-cc-pwCVnZ less its highest diffuse shell for the heavier p block, with core potentials from Cu on. The d block's outer cores and the heavier p block's d shells are correlated, and other cores are frozen. On 14 small reactions of ours, the local approximation was 0.014 eV (0.6% of their mean size) from canonical CCSD(T) on average, and at most 0.04 eV (3%), and bound every complex a little too weakly.", "charges_and_bond_orders": "Charges, Wiberg's bond orders (both in intrinsic atomic orbitals) and frontier levels are ωB97M-V's in SMD. Atoms are numbered by their lines in that point's own structure, and angles are in degrees.", "free_energies": "A free energy adds to each method's energy the zero-point and thermal terms of a rigid rotor and harmonic oscillator, with Grimme's free-rotor entropy for soft modes, at 1 mol/L. Each state is the lowest arrangement that was found for it, with no symmetry number or entropy of conformers, so values are for one bond. Changes of conformer and of hydrogen bonds, the moves of protons away from an intermediate's centre or within the reactants' and products' complexes, and a metal's uptake of water are all taken to be fast.", "barriers_and_rates": "The barrier is the largest rise in free energy along the path, from the separate reactants, their complex, or any intermediate that is reached before that rise's top. B3LYP-D4, with estimated thermal terms, judges which minima off the path are so reached. But where such a minimum seemed deep enough to raise the barrier, and its way in lay within about 30 kJ/mol of that top, ωB97M-V at 25 °C settles it for all methods. Every method's barrier is along the path that is lowest by ωB97M-V, which needn't be its own lowest. Rates are Eyring's, with no tunnelling or recrossing. The continuum is that of pure water at 25 °C at every temperature, which is a rough stand-in for a hot or concentrated bath, and its own entropy is counted in the energy. Bringing molecules together costs a gas's entropy here, so a barrier from the separate reactants probably grows too fast with temperature, by roughly 15 kJ/mol in 100 K, and these rates give no reliable activation energy."}, "known_errors": "These calculations missed their check against measurements, in every method. On 31 measured rates of molecules in water, ωB97M-V's barriers are 13 kJ/mol (17%) off on average, which is over a hundredfold in rate. It orders 49 of 53 clearly different pairs of molecules' rates rightly, but its differences are about as far off as the measured ones are large. Against 19 etch rates of Si, Ge and their compounds, each taken as one site's barrier, it's 27 kJ/mol (30%) off, and orders only 16 of 21 clear pairs rightly, so it doesn't predict selectivities. Its 22 activation energies are 30 kJ/mol (51%) too low on average. No molecule tested an oxidation, fluoride's attack on Si, or any bond of Si or Ge but Si–O, and nothing tested HfO₂, ZrO₂, a low-k film or any III–V compound but AlN. For metals, ωB97M-V's barriers are 15 kJ/mol (29%) too low on average for eight exchanges on dissolved Al and Ga. Against nine etch rates of metals' oxides they are 44 (54%) too low, and order only 8 of 14 clear pairs rightly. In our own tests, three new searches in place of the one, with an earlier and less thorough way of following them up, moved 102 barriers by 4 kJ/mol (6%) on average, 13 of them by over 10, and by at most 26. Converging and vibrating the structures again in a triple-zeta basis on every atom moved 21 smaller cases' barriers by 1.2 kJ/mol (1.4%) on average, and by at most 4. The forces leave out the grid's response. Adding it, on a finer grid, moved 34 structures' free energies by 0.3 kJ/mol on average (0.4% of a typical barrier), and by at most 3.", "separate_reactants": {"about": "The zero of every level is the cluster alone at 1 mol/L, and the etchant together with its waters at 1 mol/L, each in the continuum. Its metal has taken up no more water there, so the other levels include any that it then binds. The etchant's waters are arranged as in a further search, for forms with fewer hydrogen bonds, whose softer vibrations lower the free energy. ", "cluster": {"centre": "Mo6", "centre's_charge": 1.97, "centre's_neighbours": [{"atoms": "Mo6–O5", "group": "O(Mo), which leaves", "length_ang": 1.88, "bond_order": 0.76, "charge": -0.8, "hydrogen_bonds_accepted": 0}, {"atoms": "Mo6–O7", "group": "O", "length_ang": 1.697, "bond_order": 1.72, "charge": -0.62, "hydrogen_bonds_accepted": 0, "angle_from_the_leaving_atom": 110}, {"atoms": "Mo6–O8", "group": "O", "length_ang": 1.695, "bond_order": 1.73, "charge": -0.61, "hydrogen_bonds_accepted": 0, "angle_from_the_leaving_atom": 108}, {"atoms": "Mo6–O9", "group": "OH", "length_ang": 1.867, "bond_order": 0.87, "charge": -0.77, "hydrogen_bonds_accepted": 0, "angle_from_the_leaving_atom": 111}], "highest_filled_eV": -11.493, "lowest_empty_eV": -0.696, "imaginary_modes_counted_as_real_per_cm": ["28i"]}, "etchant_with_its_waters": {"molecules": "HF₂⁻ + 2 H₂O", "highest_filled_eV": -11.267, "imaginary_modes_counted_as_real_per_cm": ["16i", "4i"]}}, "mechanism": "binding first: the metal takes a new group, beside its waters or in place of one, and the bond breaks afterwards", "lowest_path_found": [{"point": "the reactants' complex", "molecules": "Mo₂H₆O₉ + HF₂⁻", "free_energy_at_25_C_kJ_per_mol": {"ωB97M-V": -9.0, "PBE0-D3(BJ)": -0.7, "r²SCAN-D4": -22.2, "LC-ωPBE-D3(BJ)": -2.9, "ωB97M-V in C-PCM": -39.9}, "energy_without_thermal_terms_by_ωB97M-V_kJ_per_mol": -96.4, "centre": "Mo6", "centre's_charge": 1.91, "centre's_neighbours": [{"atoms": "Mo6–O5", "group": "O(Mo), which leaves", "length_ang": 1.847, "bond_order": 0.89, "charge": -0.82, "hydrogen_bonds_accepted": 0}, {"atoms": "Mo6–O7", "group": "OH", "length_ang": 1.866, "bond_order": 0.87, "charge": -0.8, "hydrogen_bonds_accepted": 0, "angle_from_the_leaving_atom": 114}, {"atoms": "Mo6–O8", "group": "O", "length_ang": 1.707, "bond_order": 1.68, "charge": -0.65, "hydrogen_bonds_accepted": 0, "angle_from_the_leaving_atom": 106}, {"atoms": "Mo6–O9", "group": "O", "length_ang": 1.712, "bond_order": 1.63, "charge": -0.69, "hydrogen_bonds_accepted": 0, "angle_from_the_leaving_atom": 111}]}, {"point": "saddle 1", "what": "Between the two ends of its descents, Mo6–F10 forms.", "unstable_mode_per_cm": "74i", "that_mode_mostly_changes": ["Mo6–F10"], "free_energy_at_25_C_kJ_per_mol": {"ωB97M-V": -2.5, "PBE0-D3(BJ)": 8.8, "r²SCAN-D4": -13.9, "LC-ωPBE-D3(BJ)": 5.5, "ωB97M-V in C-PCM": -38.3}, "energy_without_thermal_terms_by_ωB97M-V_kJ_per_mol": -87.7, "centre": "Mo6", "centre's_charge": 1.92, "centre's_neighbours": [{"atoms": "Mo6–O5", "group": "O(Mo), which leaves", "length_ang": 1.828, "bond_order": 0.94, "charge": -0.81, "hydrogen_bonds_accepted": 0}, {"atoms": "Mo6–O7", "group": "O", "length_ang": 1.709, "bond_order": 1.64, "charge": -0.68, "hydrogen_bonds_accepted": 0, "angle_from_the_leaving_atom": 110}, {"atoms": "Mo6–O8", "group": "O", "length_ang": 1.706, "bond_order": 1.67, "charge": -0.66, "hydrogen_bonds_accepted": 0, "angle_from_the_leaving_atom": 108}, {"atoms": "Mo6–O9", "group": "OH", "length_ang": 1.887, "bond_order": 0.82, "charge": -0.8, "hydrogen_bonds_accepted": 0, "angle_from_the_leaving_atom": 114}, {"atoms": "Mo6–F10", "group": "F", "length_ang": 2.927, "bond_order": 0.04, "charge": -0.63, "hydrogen_bonds_accepted": 3, "angle_from_the_leaving_atom": 77}]}, {"point": "intermediate 1", "what": "an intermediate with the bond whole, and a new group other than water on the metal", "molecules": "Mo₂H₄O₈F⁻ + HF + H₂O", "free_energy_at_25_C_kJ_per_mol": {"ωB97M-V": -28.2, "PBE0-D3(BJ)": -23.6, "r²SCAN-D4": -42.7, "LC-ωPBE-D3(BJ)": -21.5, "ωB97M-V in C-PCM": -60.4}, "energy_without_thermal_terms_by_ωB97M-V_kJ_per_mol": -120.4, "centre": "Mo6", "centre's_charge": 1.92, "centre's_neighbours": [{"atoms": "Mo6–O5", "group": "O(Mo), which leaves", "length_ang": 1.911, "bond_order": 0.71, "charge": -0.82, "hydrogen_bonds_accepted": 0}, {"atoms": "Mo6–O7", "group": "O", "length_ang": 1.702, "bond_order": 1.75, "charge": -0.6, "hydrogen_bonds_accepted": 0, "angle_from_the_leaving_atom": 99}, {"atoms": "Mo6–O8", "group": "O", "length_ang": 1.7, "bond_order": 1.75, "charge": -0.6, "hydrogen_bonds_accepted": 0, "angle_from_the_leaving_atom": 101}, {"atoms": "Mo6–O9", "group": "OH₂", "length_ang": 2.332, "bond_order": 0.2, "charge": -0.76, "hydrogen_bonds_accepted": 0, "angle_from_the_leaving_atom": 79}, {"atoms": "Mo6–F10", "group": "F", "length_ang": 1.931, "bond_order": 0.55, "charge": -0.58, "hydrogen_bonds_accepted": 0, "angle_from_the_leaving_atom": 151}, {"atoms": "Mo6–O12", "group": "OH₂", "length_ang": 2.339, "bond_order": 0.2, "charge": -0.77, "hydrogen_bonds_accepted": 0, "angle_from_the_leaving_atom": 83}]}, {"point": "saddle 2", "what": "Between the two ends of its descents, Mo6–F10 forms and H17 moves from F10 to O4.", "unstable_mode_per_cm": "274i", "that_mode_mostly_changes": ["O4–H17", "F10–H17"], "free_energy_at_25_C_kJ_per_mol": {"ωB97M-V": -12.4, "PBE0-D3(BJ)": -8.4, "r²SCAN-D4": -31.9, "LC-ωPBE-D3(BJ)": -6.2, "ωB97M-V in C-PCM": -45.6}, "energy_without_thermal_terms_by_ωB97M-V_kJ_per_mol": -92.3, "centre": "Mo6", "centre's_charge": 1.93, "centre's_neighbours": [{"atoms": "Mo6–O5", "group": "O(Mo), which leaves", "length_ang": 1.933, "bond_order": 0.67, "charge": -0.82, "hydrogen_bonds_accepted": 0}, {"atoms": "Mo6–O7", "group": "O", "length_ang": 1.692, "bond_order": 1.78, "charge": -0.57, "hydrogen_bonds_accepted": 0, "angle_from_the_leaving_atom": 100}, {"atoms": "Mo6–O8", "group": "O", "length_ang": 1.702, "bond_order": 1.75, "charge": -0.6, "hydrogen_bonds_accepted": 0, "angle_from_the_leaving_atom": 99}, {"atoms": "Mo6–O9", "group": "OH₂", "length_ang": 2.232, "bond_order": 0.26, "charge": -0.77, "hydrogen_bonds_accepted": 0, "angle_from_the_leaving_atom": 81}, {"atoms": "Mo6–F10", "group": "FH", "length_ang": 2.473, "bond_order": 0.12, "charge": -0.57, "hydrogen_bonds_accepted": 1, "angle_from_the_leaving_atom": 82}, {"atoms": "Mo6–F11", "group": "F", "length_ang": 1.919, "bond_order": 0.57, "charge": -0.56, "hydrogen_bonds_accepted": 0, "angle_from_the_leaving_atom": 151}], "other_changing_bonds": [{"atoms": "O4–H17", "length_ang": 1.248, "bond_order": 0.38}, {"atoms": "F10–H17", "length_ang": 1.114, "bond_order": 0.42}]}, {"point": "intermediate 2", "what": "an intermediate with the bond whole, and a new group other than water on the metal", "molecules": "Mo₂H₇O₉F₂⁻", "free_energy_at_25_C_kJ_per_mol": {"ωB97M-V": -30.9, "PBE0-D3(BJ)": -8.2, "r²SCAN-D4": -42.5, "LC-ωPBE-D3(BJ)": -21.4, "ωB97M-V in C-PCM": -72.2}, "energy_without_thermal_terms_by_ωB97M-V_kJ_per_mol": -127.8, "centre": "Mo6", "centre's_charge": 1.94, "centre's_neighbours": [{"atoms": "Mo6–O5", "group": "O(Mo), which leaves", "length_ang": 1.887, "bond_order": 0.78, "charge": -0.81, "hydrogen_bonds_accepted": 0}, {"atoms": "Mo6–O7", "group": "O", "length_ang": 1.716, "bond_order": 1.67, "charge": -0.66, "hydrogen_bonds_accepted": 0, "angle_from_the_leaving_atom": 98}, {"atoms": "Mo6–O8", "group": "O", "length_ang": 1.705, "bond_order": 1.71, "charge": -0.63, "hydrogen_bonds_accepted": 0, "angle_from_the_leaving_atom": 101}, {"atoms": "Mo6–O9", "group": "OH₂", "length_ang": 2.482, "bond_order": 0.13, "charge": -0.71, "hydrogen_bonds_accepted": 1, "angle_from_the_leaving_atom": 81}, {"atoms": "Mo6–F10", "group": "F", "length_ang": 2.068, "bond_order": 0.34, "charge": -0.65, "hydrogen_bonds_accepted": 1, "angle_from_the_leaving_atom": 83}, {"atoms": "Mo6–F11", "group": "F", "length_ang": 1.953, "bond_order": 0.52, "charge": -0.61, "hydrogen_bonds_accepted": 0, "angle_from_the_leaving_atom": 156}]}, {"point": "saddle 3", "what": "Between the two ends of its descents, H19 moves from O13 to O5.", "unstable_mode_per_cm": "581i", "that_mode_mostly_changes": ["O13–H19", "O5–H19"], "free_energy_at_25_C_kJ_per_mol": {"ωB97M-V": -17.8, "PBE0-D3(BJ)": -7.1, "r²SCAN-D4": -33.5, "LC-ωPBE-D3(BJ)": -12.6, "ωB97M-V in C-PCM": -46.2}, "energy_without_thermal_terms_by_ωB97M-V_kJ_per_mol": -100.1, "centre": "Mo6", "centre's_charge": 1.97, "centre's_neighbours": [{"atoms": "Mo6–O5", "group": "OH(Mo), which leaves", "length_ang": 2.023, "bond_order": 0.5, "charge": -0.84, "hydrogen_bonds_accepted": 0}, {"atoms": "Mo6–O7", "group": "O", "length_ang": 1.692, "bond_order": 1.8, "charge": -0.57, "hydrogen_bonds_accepted": 0, "angle_from_the_leaving_atom": 98}, {"atoms": "Mo6–O8", "group": "O", "length_ang": 1.714, "bond_order": 1.67, "charge": -0.62, "hydrogen_bonds_accepted": 1, "angle_from_the_leaving_atom": 94}, {"atoms": "Mo6–O9", "group": "OH₂", "length_ang": 2.439, "bond_order": 0.15, "charge": -0.76, "hydrogen_bonds_accepted": 0, "angle_from_the_leaving_atom": 82}, {"atoms": "Mo6–F10", "group": "F", "length_ang": 1.911, "bond_order": 0.59, "charge": -0.55, "hydrogen_bonds_accepted": 0, "angle_from_the_leaving_atom": 156}, {"atoms": "Mo6–F11", "group": "F", "length_ang": 2.014, "bond_order": 0.41, "charge": -0.64, "hydrogen_bonds_accepted": 0, "angle_from_the_leaving_atom": 76}], "other_changing_bonds": [{"atoms": "O5–H19", "length_ang": 1.179, "bond_order": 0.44}, {"atoms": "O13–H19", "length_ang": 1.234, "bond_order": 0.39}]}, {"point": "intermediate 3", "what": "an intermediate with the bond whole, and a new group other than water on the metal", "molecules": "Mo₂H₃O₇F₂⁻ + 2 H₂O", "free_energy_at_25_C_kJ_per_mol": {"ωB97M-V": -27.6, "PBE0-D3(BJ)": -14.0, "r²SCAN-D4": -36.7, "LC-ωPBE-D3(BJ)": -20.6, "ωB97M-V in C-PCM": -55.0}, "energy_without_thermal_terms_by_ωB97M-V_kJ_per_mol": -115.9, "centre": "Mo6", "centre's_charge": 1.97, "centre's_neighbours": [{"atoms": "Mo6–O5", "group": "OH(Mo), which leaves", "length_ang": 2.314, "bond_order": 0.2, "charge": -0.85, "hydrogen_bonds_accepted": 0}, {"atoms": "Mo6–O7", "group": "O", "length_ang": 1.697, "bond_order": 1.78, "charge": -0.57, "hydrogen_bonds_accepted": 0, "angle_from_the_leaving_atom": 171}, {"atoms": "Mo6–O8", "group": "O", "length_ang": 1.699, "bond_order": 1.76, "charge": -0.58, "hydrogen_bonds_accepted": 0, "angle_from_the_leaving_atom": 86}, {"atoms": "Mo6–O9", "group": "OH₂", "length_ang": 2.285, "bond_order": 0.23, "charge": -0.76, "hydrogen_bonds_accepted": 0, "angle_from_the_leaving_atom": 80}, {"atoms": "Mo6–F10", "group": "F", "length_ang": 1.91, "bond_order": 0.59, "charge": -0.56, "hydrogen_bonds_accepted": 0, "angle_from_the_leaving_atom": 80}, {"atoms": "Mo6–F11", "group": "F", "length_ang": 1.911, "bond_order": 0.59, "charge": -0.56, "hydrogen_bonds_accepted": 0, "angle_from_the_leaving_atom": 80}]}, {"point": "saddle 4", "what": "Between the two ends of its descents, Mo6–O5 breaks.", "unstable_mode_per_cm": "55i", "that_mode_mostly_changes": ["O5–Mo6"], "free_energy_at_25_C_kJ_per_mol": {"ωB97M-V": -2.8, "PBE0-D3(BJ)": 4.1, "r²SCAN-D4": -14.3, "LC-ωPBE-D3(BJ)": 1.3, "ωB97M-V in C-PCM": -24.5}, "energy_without_thermal_terms_by_ωB97M-V_kJ_per_mol": -92.0, "centre": "Mo6", "centre's_charge": 2.0, "centre's_neighbours": [{"atoms": "Mo6–O5", "group": "OH(Mo), which leaves", "length_ang": 3.361, "bond_order": 0, "charge": -0.85, "hydrogen_bonds_accepted": 0}, {"atoms": "Mo6–O7", "group": "O", "length_ang": 1.69, "bond_order": 1.79, "charge": -0.58, "hydrogen_bonds_accepted": 0, "angle_from_the_leaving_atom": 167}, {"atoms": "Mo6–O8", "group": "O", "length_ang": 1.694, "bond_order": 1.77, "charge": -0.59, "hydrogen_bonds_accepted": 0, "angle_from_the_leaving_atom": 70}, {"atoms": "Mo6–O9", "group": "OH₂", "length_ang": 2.132, "bond_order": 0.35, "charge": -0.74, "hydrogen_bonds_accepted": 0, "angle_from_the_leaving_atom": 69}, {"atoms": "Mo6–F10", "group": "F", "length_ang": 1.908, "bond_order": 0.59, "charge": -0.55, "hydrogen_bonds_accepted": 0, "angle_from_the_leaving_atom": 94}, {"atoms": "Mo6–F11", "group": "F", "length_ang": 1.91, "bond_order": 0.59, "charge": -0.56, "hydrogen_bonds_accepted": 0, "angle_from_the_leaving_atom": 69}]}, {"point": "the products' complex", "molecules": "MoH₄O₄F₂ + MoHO₄⁻ + H₂O", "free_energy_at_25_C_kJ_per_mol": {"ωB97M-V": -30.0, "PBE0-D3(BJ)": -15.7, "r²SCAN-D4": -38.9, "LC-ωPBE-D3(BJ)": -20.2, "ωB97M-V in C-PCM": -58.8}, "energy_without_thermal_terms_by_ωB97M-V_kJ_per_mol": -126.7, "centre": "Mo6", "centre's_charge": 1.97, "centre's_neighbours": [{"atoms": "Mo6–O5", "group": "O(Mo), which leaves", "length_ang": 5.461, "bond_order": 0, "charge": -0.78, "hydrogen_bonds_accepted": 1}, {"atoms": "Mo6–O7", "group": "O", "length_ang": 1.697, "bond_order": 1.77, "charge": -0.58, "hydrogen_bonds_accepted": 0}, {"atoms": "Mo6–O8", "group": "OH₂", "length_ang": 2.315, "bond_order": 0.21, "charge": -0.77, "hydrogen_bonds_accepted": 0}, {"atoms": "Mo6–O9", "group": "O", "length_ang": 1.697, "bond_order": 1.77, "charge": -0.58, "hydrogen_bonds_accepted": 0}, {"atoms": "Mo6–F10", "group": "F", "length_ang": 1.906, "bond_order": 0.59, "charge": -0.55, "hydrogen_bonds_accepted": 0}, {"atoms": "Mo6–F11", "group": "F", "length_ang": 1.91, "bond_order": 0.59, "charge": -0.56, "hydrogen_bonds_accepted": 0}, {"atoms": "Mo6–O13", "group": "OH₂", "length_ang": 2.315, "bond_order": 0.21, "charge": -0.77, "hydrogen_bonds_accepted": 0}]}], "barrier": {"at_25_C_kJ_per_mol": {"ωB97M-V": 28.1, "PBE0-D3(BJ)": 27.7, "r²SCAN-D4": 28.4, "LC-ωPBE-D3(BJ)": 22.9, "ωB97M-V in C-PCM": 47.8}, "range_over_the_methods_kJ_per_mol": 24.9, "that_range_as_percent_of_ωB97M-V's_barrier": 89, "by_ωB97M-V_it_runs": "from intermediate 2 to saddle 4", "its_parts_by_ωB97M-V_kJ_per_mol": {"energy_in_a_vacuum": 32.8, "the_continuum": 3.0, "zero_point_energy": -5.2, "thermal_enthalpy": -0.2, "minus_T_times_entropy": -2.3}, "the_same_rise_by_the_structures'_B3LYP-D4_kJ_per_mol": 21.1}, "rates": [{"celsius": 25, "barrier_by_ωB97M-V_kJ_per_mol": 28.1, "log10_of_the_rate_per_second_with_1_mol_per_L_of_etchant": {"ωB97M-V": 7.9, "PBE0-D3(BJ)": 7.9, "r²SCAN-D4": 7.8, "LC-ωPBE-D3(BJ)": 8.8, "ωB97M-V in C-PCM": 4.4}}, {"celsius": 80, "barrier_by_ωB97M-V_kJ_per_mol": 28.5, "log10_of_the_rate_per_second_with_1_mol_per_L_of_etchant": {"ωB97M-V": 8.6, "PBE0-D3(BJ)": 8.8, "r²SCAN-D4": 8.6, "LC-ωPBE-D3(BJ)": 9.4, "ωB97M-V in C-PCM": 5.7}}], "another_path": {"mechanism": "binding first: the metal takes a new group, beside its waters or in place of one, and the bond breaks afterwards", "points": ["the reactants' complex", "saddle 1", "intermediate 1", "saddle 2", "intermediate 2", {"point": "saddle 5", "what": "Between the two ends of its descents, Mo6–O5 breaks.", "unstable_mode_per_cm": "31i", "that_mode_mostly_changes": ["O5–Mo6"], "free_energy_at_25_C_kJ_per_mol": {"ωB97M-V": 2.7, "PBE0-D3(BJ)": 4.3, "r²SCAN-D4": -18.0, "LC-ωPBE-D3(BJ)": 7.5, "ωB97M-V in C-PCM": -23.5}, "energy_without_thermal_terms_by_ωB97M-V_kJ_per_mol": -90.5, "centre": "Mo6", "centre's_charge": 1.97, "centre's_neighbours": [{"atoms": "Mo6–O5", "group": "O(Mo), which leaves", "length_ang": 3.022, "bond_order": 0.05, "charge": -0.76, "hydrogen_bonds_accepted": 1}, {"atoms": "Mo6–O7", "group": "O", "length_ang": 1.693, "bond_order": 1.76, "charge": -0.59, "hydrogen_bonds_accepted": 0, "angle_from_the_leaving_atom": 175}, {"atoms": "Mo6–O8", "group": "O", "length_ang": 1.705, "bond_order": 1.73, "charge": -0.61, "hydrogen_bonds_accepted": 0, "angle_from_the_leaving_atom": 75}, {"atoms": "Mo6–O9", "group": "OH", "length_ang": 1.965, "bond_order": 0.64, "charge": -0.8, "hydrogen_bonds_accepted": 1, "angle_from_the_leaving_atom": 82}, {"atoms": "Mo6–F10", "group": "F", "length_ang": 1.919, "bond_order": 0.57, "charge": -0.57, "hydrogen_bonds_accepted": 0, "angle_from_the_leaving_atom": 72}, {"atoms": "Mo6–F11", "group": "F", "length_ang": 2.032, "bond_order": 0.39, "charge": -0.63, "hydrogen_bonds_accepted": 1, "angle_from_the_leaving_atom": 79}]}, "the products' complex"], "barrier_at_25_C_kJ_per_mol": {"ωB97M-V": 33.6, "PBE0-D3(BJ)": 27.9, "r²SCAN-D4": 24.7, "LC-ωPBE-D3(BJ)": 29.1, "ωB97M-V in C-PCM": 48.7}}, "net_reaction": {"about": "That bond's reaction with the neutral reagent, between separate molecules in the continuum with no explicit water, each at 1 mol/L but for water, which is pure. Against eight measured equilibria, ωB97M-V's net reactions are 28 kJ/mol (109%) too favourable for the four in which HF replaces a borate's OH, and 6 (47%) off on average for the rest. Against the NBS tables (Wagman et al., J. Phys. Chem. Ref. Data 11, Suppl. 2, 1982), ωB97M-V in SMD hydrates a lone HF 14 kJ/mol (43%) too weakly, and a water 4 kJ/mol (16%) too strongly, which by itself makes the side with HF too high.", "smiles": "F + [O]=[Mo](=[O])([OH])[O][Mo](=[O])(=[O])[OH] >> [O]=[Mo](=[O])([OH])[F] + [O]=[Mo](=[O])([OH])[OH]", "free_energy_at_25_C_kJ_per_mol": {"ωB97M-V": -15.1, "PBE0-D3(BJ)": -8.4, "r²SCAN-D4": -15.9, "LC-ωPBE-D3(BJ)": -12.6, "CCSD(T)": 0.5, "ωB97M-V in C-PCM": -13.3}, "energy_without_thermal_terms_by_ωB97M-V_kJ_per_mol": -7.0}, "other_saddles_or_held_points": {"about": "These are the structures' own B3LYP-D4 energies, with no thermal terms, above the reactants' complex. None is on the paths above.", "list": [{"between": ["the products' complex", "an intermediate with the bond whole, and a new group other than water on the metal"], "is_a_saddle": true, "energy_kJ_per_mol": 20.7, "changing_bonds_ang": ["O–H 1.18", "O–Mo 2.98", "F–H 1.05", "O–H 1.35", "O–H 1.23"]}, {"between": ["intermediate 1", "an intermediate with the bond whole, and a new group other than water on the metal"], "is_a_saddle": true, "energy_kJ_per_mol": 22.7, "changing_bonds_ang": ["O–H 1.20", "F–H 1.10", "F–H 1.59", "O–H 1.26", "O–H 1.22"]}]}, "starts_in_the_search": 9688, "series": ["MO₂(OH)–OMO₂OH, in which what changes is the element M", "MoO₂(OH)–OMoO₂OH with each etchant"], "structures_ang": {"the separate cluster": ["O 0.013 0.832 -2.370", "Mo 0.244 -0.690 -1.662", "O 1.974 -1.318 -1.981", "O -0.847 -1.778 -2.377", "O -0.124 -0.597 0.179", "Mo -0.273 0.577 1.640", "O 0.750 1.913 1.423", "O 0.221 -0.248 3.037", "O -2.016 1.222 1.820", "H 2.702 -0.685 -2.125", "H -2.645 0.774 2.417"], "the reactants' complex": ["O 2.494 1.060 -2.135", "Mo 1.626 0.949 -0.677", "O 2.750 1.352 0.540", "O 0.595 2.559 -0.810", "O 1.661 -1.007 -0.407", "Mo 0.798 -2.147 0.763", "O -1.055 -2.185 0.547", "O 1.313 -3.724 0.362", "O 1.273 -1.861 2.383", "F -2.718 0.997 -1.084", "F -2.405 0.000 0.982", "O -0.258 0.210 -1.839", "O 0.126 0.581 1.126", "H -0.376 -0.754 -1.844", "H -1.631 -1.396 0.770", "H 0.061 2.788 -0.031", "H -2.629 0.551 -0.142", "H -1.139 0.583 -1.604", "H -0.864 0.512 1.106", "H 0.379 0.931 1.992"], "saddle 1": ["O -0.390 -1.381 -2.662", "Mo 0.249 -1.536 -1.095", "O -0.783 -3.058 -0.536", "O 1.793 -2.229 -1.311", "O 0.860 0.324 -0.820", "Mo 0.637 2.086 -1.249", "O -0.895 2.321 -1.970", "O 1.823 2.517 -2.397", "O 0.894 3.255 0.209", "F -1.107 1.729 1.075", "F 0.061 0.542 2.674", "O 0.754 -1.591 1.217", "O -1.615 -0.523 -0.162", "H 1.706 -1.706 1.365", "H 0.168 3.112 0.855", "H -0.477 1.113 1.967", "H 0.495 -0.809 1.763", "H -0.557 -3.416 0.338", "H -1.500 0.348 0.303", "H -2.116 -1.097 0.437"], "intermediate 1": ["O -2.349 -2.973 0.955", "Mo -1.741 -1.531 0.232", "O -2.485 -0.157 0.995", "O -2.132 -1.543 -1.492", "O 0.113 -1.435 0.451", "Mo 1.827 -0.838 -0.149", "O 2.812 -1.874 0.776", "O 1.860 -1.494 -1.717", "O 1.501 0.517 1.722", "F 3.153 0.545 -0.393", "F -1.238 0.139 -2.982", "O 0.588 0.921 -1.065", "O -0.714 1.916 1.112", "H 0.060 1.425 -0.403", "H 0.700 1.099 1.652", "H 2.246 1.112 1.907", "H -0.039 0.658 -1.771", "H -1.655 -0.568 -2.387", "H -1.482 1.298 1.152", "H -1.026 2.785 1.404"], "saddle 2": ["O -1.593 0.015 2.598", "Mo -1.551 1.236 1.372", "O -2.862 2.319 1.621", "O 0.012 2.118 1.407", "O -1.592 0.471 -0.321", "Mo -0.565 0.313 -1.951", "O -1.546 -0.765 -2.812", "O -0.915 1.838 -2.621", "O 0.479 -1.252 -0.751", "F 1.074 1.619 -0.637", "F 1.103 0.065 -2.867", "O 2.957 -0.376 -0.148", "O -0.581 -2.339 1.444", "H -0.975 -1.593 1.948", "H 0.036 -1.631 0.062", "H 3.211 -0.477 0.783", "H 0.639 1.904 0.349", "H -1.327 -2.922 1.234", "H 2.573 0.520 -0.209", "H 1.423 -1.065 -0.501"], "intermediate 2": ["O -3.050 0.095 1.101", "Mo -1.519 0.844 0.969", "O -1.862 2.464 0.536", "O 0.791 1.410 1.019", "O -0.939 0.194 -0.725", "Mo 0.023 -0.311 -2.267", "O -0.806 -1.776 -2.599", "O -0.587 0.804 -3.403", "O 1.191 -1.747 -0.612", "F 1.505 0.840 -1.399", "F 1.602 -0.863 -3.277", "O -0.466 -1.204 1.492", "O -1.198 1.034 2.871", "H 1.161 1.260 0.108", "H 1.254 -2.680 -0.872", "H 0.019 -1.191 2.331", "H 0.945 2.345 1.221", "H -0.348 1.417 3.141", "H 0.182 -1.477 0.799", "H 2.102 -1.460 -0.435"], "saddle 3": ["O 2.029 -0.429 2.624", "Mo 1.959 0.850 1.442", "O 1.991 2.402 2.211", "O 3.361 0.736 0.440", "O 0.477 0.547 0.193", "Mo -1.439 0.249 0.771", "O -2.089 1.675 0.134", "O -1.734 -0.924 -0.443", "O -0.458 -1.679 1.897", "F -2.840 -0.216 1.985", "F -0.537 0.938 2.435", "O -1.208 -0.561 -3.143", "O 0.984 0.483 -2.165", "H 0.172 0.104 -2.635", "H -0.280 -2.410 1.284", "H -1.064 -1.398 -3.613", "H -1.560 -0.815 -2.262", "H 1.100 1.391 -2.490", "H 0.724 0.520 -0.960", "H 0.412 -1.460 2.296"], "intermediate 3": ["O 2.704 -0.141 -0.547", "Mo 1.336 0.189 -1.578", "O 1.766 1.388 -2.743", "O 0.852 -1.279 -2.370", "O -0.154 0.788 -0.509", "Mo -1.815 -0.303 0.676", "O -2.885 -1.334 1.494", "O -2.514 1.235 0.852", "O -0.472 -2.071 0.136", "F -0.477 -0.188 2.033", "F -2.371 -0.704 -1.108", "O 1.972 -2.176 1.194", "O -0.683 3.335 -0.257", "H -0.048 3.817 0.296", "H -0.246 -2.131 -0.813", "H 2.360 -1.449 0.653", "H 2.021 -1.863 2.111", "H -1.472 3.227 0.301", "H -0.287 1.788 -0.429", "H 0.412 -2.127 0.608"], "saddle 4": ["O -2.087 -0.849 -2.136", "Mo -2.328 -0.811 -0.418", "O -2.488 0.842 0.130", "O -3.783 -1.681 -0.034", "O -0.843 -1.644 0.413", "Mo 1.894 -0.675 -1.279", "O 3.436 -0.479 -1.943", "O 1.212 -2.042 -2.010", "O 1.333 0.776 0.179", "F 0.955 0.631 -2.306", "F 2.375 -1.503 0.373", "O -0.465 2.579 -0.296", "O 0.394 -0.279 2.451", "H 0.995 -0.747 3.054", "H 1.078 0.432 1.078", "H -1.274 2.013 -0.197", "H -0.467 2.866 -1.223", "H -0.154 0.291 3.014", "H -0.443 -1.221 1.212", "H 0.659 1.501 -0.064"], "the products' complex": ["O 1.340 1.934 -0.479", "Mo 1.060 1.914 1.423", "O -0.648 1.698 1.686", "O 0.995 -1.735 0.968", "O 1.925 0.574 2.127", "Mo -1.804 -0.706 -1.652", "O -1.615 -0.700 -3.339", "O -1.512 -0.690 0.644", "O -3.476 -0.872 -1.415", "F -1.653 1.169 -1.341", "F -1.268 -2.504 -1.294", "O 1.596 3.379 2.161", "O 0.492 -0.504 -1.431", "H 1.436 -1.026 1.493", "H 1.377 -2.579 1.252", "H 0.799 0.411 -1.216", "H 2.168 2.306 -0.828", "H -0.719 -1.221 0.898", "H 0.827 -1.052 -0.680", "H -1.321 0.205 1.021"], "saddle 5": ["O -2.076 0.571 3.248", "Mo -1.343 -0.140 1.854", "O -2.556 -0.327 0.589", "O -0.609 -1.815 2.325", "O -0.065 0.871 1.244", "Mo 2.115 -0.443 -0.385", "O 3.440 -1.129 -1.186", "O 1.933 1.114 -1.056", "O 0.563 -1.128 -1.377", "F 2.890 0.138 1.272", "F 1.549 -1.971 0.829", "O -1.562 0.257 -1.707", "O -0.626 2.514 -0.915", "H 0.214 -2.021 1.811", "H 0.327 -2.044 -1.156", "H -0.433 2.106 -0.039", "H -0.709 -0.315 -1.656", "H -1.236 1.213 -1.508", "H 0.253 2.554 -1.328", "H -2.070 -0.005 -0.858"]}, "run_times": ["search by a learned potential (OrbMol-v2) plus a model of solvation, 6 runs (9 to 20 atoms): 103 to 1,881 s each on 16 vCPUs (AMD EPYC, Intel Xeon).", "convergence of saddles, with the descents to their ends, by B3LYP-D4 in C-PCM water, in PySCF, 17 runs (20 atoms): 337 to 1,788 s each on 8 vCPUs (AMD EPYC, Intel Xeon).", "relaxation of the lowest candidates by B3LYP-D4 in C-PCM water, in PySCF, 13 runs (11 to 20 atoms): 197 to 679 s each on 8 vCPUs (AMD EPYC, Intel Xeon).", "vibrations by B3LYP-D4 in C-PCM water, in PySCF, 13 runs (11 to 20 atoms): 165 to 1,383 s each on 16 vCPUs (AMD EPYC, Intel Xeon).", "def2-TZVPD single points in PySCF, in four functionals in SMD water, and in ωB97M-V also in C-PCM and a vacuum, 30 runs (2 to 20 atoms): 11 to 2,267 s each on 4 vCPUs (AMD EPYC, Intel Xeon).", "relaxation of the lowest candidates by B3LYP-D4 in C-PCM water, in PySCF, 6 runs (2 to 9 atoms): 12 to 100 s each on 4 vCPUs (AMD EPYC).", "vibrations by B3LYP-D4 in C-PCM water, in PySCF, 6 runs (2 to 9 atoms): 7 to 95 s each on 4 vCPUs (AMD EPYC, Intel Xeon).", "search by a learned potential (OrbMol-v2) plus a model of solvation, 3 runs (2 to 7 atoms): 11 to 157 s each on 4 vCPUs (AMD EPYC)."]}